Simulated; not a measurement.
{"material": "amorphous SiO₂/largely crystalline HfO₂ with an oxide layer of 50% Mg and 50% Nb", "family": "dipole layers between amorphous silica and largely crystalline hafnia", "design": {"dopant": "Nb", "codopant": "Mg", "share": 50}, "added_cations_1e14_per_cm2": {"Mg": 3.63, "Nb": 3.63}, "method": "Learned potentials made this structure. NEP89 quenched the two films, and PET-MAD relaxed them, and then, with every mass set to 25 u, melted the middle of the stack at 5000 K, held it at 3200 K for 4.5 ps, cooled it to 1400 K in 9 ps and then to 100 K, and relaxed it. r²SCAN at 500 eV (PAW, Γ point, dipole correction) then relaxed it for up to 12 steps, towards 0.12 eV/Å. Atoms tagged 0 stayed where the potentials put them, and those tagged 2 moved as one body. The undoped stacks' and crystalline oxides' values were calculated beforehand in the DFT code, with the same PAW files. A threshold shift is the vacuum step of a blank, which is the same stack with a layer of HfO₂, less this stack's.", "check_against_measurements": "This method missed its check: for six elements, differences between mean shifts were 0.32 V off, where 0.25 was allowed and predicting no change gives 0.44. That supports a large change's direction, and not its size. The other quantities are unchecked. No measured shift was compared for Nb.", "limits": "There is no silicon channel, gate metal or fixed charge, and the layer was put at the interface by hand. The potentials have no explicit long-range electrostatics. PET-MAD's energies favour large dipoles more than r²SCAN's do, so it probably exaggerates differences between layers. The slab's free faces can set its gap. The melt's height is fixed by an assumed volume for each oxide, which the added thickness mostly repeats.", "note": "This is one small glass. Its step scatters from glass to glass by 0.6 to 1.2 V, depending on the layer, so only the mean of many is a prediction. A state's shares are as the DFT code divides it among the atoms, and another division would give other shares.", "zero_of_the_shifts": "The blank only adds HfO₂ to HfO₂, which should shift nothing, yet its vacuum step lies 0.26 ± 0.05 V from that of the stack with no layer, for an unknown cause. So the zero of these shifts is unsure by about that much, and those from the blank were mostly more negative than the measured ones. This layer's mean shift is negative from the blank and positive from the stack with no layer, so the calculation doesn't show which way it moves a threshold.", "threshold_shift_of_all_cells_V": {"mean": -0.062, "standard_error": 0.082, "cells": 128, "mean_from_the_stack_with_no_layer": 0.203}, "r2SCAN": {"vacuum_step_hafnia_less_silica_eV": -1.959, "slab_gap_eV": 2.322, "highest_filled_state_shares": {"Si": 0.03, "O": 0.94, "Hf": 0.0, "Nb": 0.0, "Mg": 0.03}, "lowest_empty_state_shares": {"Si": 0.0, "O": 0.33, "Hf": 0.04, "Nb": 0.62, "Mg": 0.0}, "threshold_shift_V": 0.718, "largest_force_left_eV_per_angstrom": 0.128, "dopants": {"Mg": {"effective_coordination_number": 3.87, "oxygen_bond_angstrom": 1.969, "share_of_its_oxygens_on_Si": 0.64, "share_of_its_oxygens_on_Hf": 0.36}, "Nb": {"effective_coordination_number": 4.81, "oxygen_bond_angstrom": 1.939, "share_of_its_oxygens_on_Si": 0.55, "share_of_its_oxygens_on_Hf": 0.6}}, "Si_O_Si_bridges": 36, "oxygens_on_one_Si": 24, "O_O_bonds": 0}, "structure_from_the_learned_potentials": {"cell_angstrom": [10.5, 10.5, 29.0], "elements": "Si Si O O O O Si Si O Si Si Si O O Si O O O O O Si Si Si O Si Si O O Si Si O Si O O O O O Si Si O O O O O O O O O O O Si O Si O O O Si O O O Si O O O O O O O O Si Si O O O O O Hf Hf Hf O O O Hf O O O O O Hf O Hf O Hf O O O O Hf O O Hf O Hf Hf Hf O O Hf Hf O Hf O O O O O Hf O O O O O Hf Hf Hf O Hf O Hf O O O O O O Hf O O O O O Hf O Hf O O O Nb O O Mg O Mg Mg Nb Nb O Nb O O O O O O O Mg", "tags": "1110111010001000001010101001111100010000111001100100101001011110011001011121111112121222212121211222122211121122221211122121211222111122222211211111111111111111111111", "positions_angstrom": [[5.201, 0.05, 9.681], [9.461, 1.296, 9.313], [1.922, 6.043, 9.982], [2.651, 1.291, 7.328], [2.897, 5.433, 15.329], [0.28, 6.268, 12.294], [2.434, 4.655, 13.951], [8.625, 1.405, 6.218], [8.161, 9.345, 16.352], [2.862, 2.906, 7.258], [1.826, 6.92, 8.611], [10.411, 3.842, 6.168], [2.543, 5.419, 12.517], [6.499, 3.457, 7.491], [7.624, 4.631, 7.536], [4.256, 3.054, 6.337], [7.015, 5.874, 6.712], [8.949, 10.359, 5.796], [9.936, 10.271, 9.692], [7.37, 8.236, 5.67], [1.205, 2.552, 10.716], [3.783, 0.12, 7.365], [4.084, 2.971, 9.987], [3.461, 9.398, 6.334], [7.896, 10.455, 15.179], [7.291, 8.768, 8.876], [8.755, 1.414, 7.861], [9.69, 7.674, 10.415], [6.662, 2.425, 16.254], [8.178, 1.698, 12.071], [0.411, 2.102, 9.383], [1.392, 5.464, 11.384], [2.096, 7.242, 5.465], [6.136, 8.044, 7.986], [7.091, 1.838, 5.732], [3.831, 3.805, 13.91], [9.135, 4.276, 7.081], [0.604, 6.722, 5.952], [6.324, 7.329, 6.522], [3.176, 3.6, 8.717], [8.609, 6.684, 17.025], [5.692, 2.824, 15.026], [8.52, 1.99, 10.483], [7.843, 4.937, 9.099], [9.776, 2.42, 5.586], [7.205, 7.942, 10.283], [1.359, 8.402, 9.232], [1.421, 3.504, 6.751], [3.222, 7.095, 7.788], [8.079, 5.779, 11.775], [3.409, 7.758, 6.31], [8.639, 8.682, 7.917], [8.323, 7.287, 11.213], [4.869, 7.239, 5.801], [0.711, 1.55, 11.916], [10.0, 7.893, 5.687], [8.78, 8.806, 6.268], [2.812, 2.428, 10.892], [7.026, 10.352, 9.124], [5.122, 9.919, 11.112], [3.001, 0.855, 15.029], [1.48, 0.694, 14.317], [0.726, 4.04, 11.085], [5.224, 0.85, 7.141], [3.758, 9.966, 8.826], [6.601, 1.705, 12.358], [5.05, 3.885, 10.895], [0.204, 5.249, 5.332], [0.657, 6.54, 7.569], [0.19, 8.93, 10.201], [5.748, 2.313, 6.619], [0.736, 9.302, 11.776], [8.538, 7.931, 12.757], [5.963, 2.526, 20.064], [7.846, 2.534, 23.663], [9.358, 0.649, 14.79], [10.082, 4.46, 19.42], [5.061, 4.16, 19.469], [2.32, 9.447, 17.788], [0.818, 9.505, 20.017], [6.218, 9.494, 20.074], [2.596, 6.038, 23.657], [10.335, 7.703, 19.669], [10.287, 2.536, 23.606], [6.047, 3.487, 17.363], [7.848, 6.032, 23.658], [2.589, 9.537, 23.66], [10.241, 7.789, 21.649], [8.992, 7.786, 23.236], [8.539, 0.728, 18.869], [6.405, 9.533, 22.136], [8.138, 3.034, 15.881], [8.993, 0.783, 23.238], [1.11, 6.033, 19.972], [7.518, 4.28, 21.846], [2.219, 0.884, 18.514], [8.853, 8.574, 18.731], [3.739, 0.785, 23.236], [4.991, 0.784, 21.651], [7.52, 0.781, 21.85], [9.947, 2.808, 14.886], [4.992, 7.783, 21.649], [3.739, 7.786, 23.233], [3.742, 4.286, 23.237], [10.425, 0.67, 19.195], [5.391, 0.638, 18.133], [8.916, 0.222, 12.284], [1.156, 6.038, 22.13], [7.057, 10.009, 18.234], [3.691, 4.578, 17.601], [6.406, 6.032, 22.135], [7.519, 7.785, 21.848], [4.991, 4.284, 21.653], [10.243, 0.785, 21.65], [3.585, 9.489, 19.487], [10.288, 6.038, 23.603], [4.874, 7.876, 19.481], [8.975, 5.09, 14.76], [3.047, 10.098, 16.087], [2.269, 7.789, 21.842], [2.27, 0.788, 21.844], [0.488, 2.573, 19.7], [6.404, 2.531, 22.136], [9.788, 8.305, 16.711], [1.153, 9.538, 22.131], [1.1, 4.62, 17.967], [4.301, 0.979, 19.655], [10.283, 9.538, 23.605], [1.156, 2.537, 22.132], [2.594, 2.537, 23.662], [6.215, 8.077, 18.051], [6.156, 5.989, 19.861], [9.08, 6.158, 19.91], [0.334, 9.954, 17.432], [5.03, 9.533, 23.603], [8.992, 4.282, 23.233], [5.036, 2.533, 23.61], [5.038, 6.037, 23.609], [7.841, 9.534, 23.668], [2.27, 4.287, 21.846], [3.47, 2.855, 19.408], [2.029, 2.745, 17.674], [10.242, 4.283, 21.647], [7.813, 4.993, 16.492], [1.027, 3.899, 14.174], [6.957, 9.925, 14.07], [3.12, 2.251, 16.019], [0.174, 0.157, 12.948], [3.649, 5.962, 19.765], [3.446, 7.583, 17.813], [5.616, 10.393, 12.855], [7.016, 0.864, 16.31], [5.005, 2.558, 13.056], [7.63, 6.917, 18.86], [2.449, 6.043, 18.372], [9.473, 6.501, 13.561], [10.233, 7.647, 14.838], [4.513, 4.308, 15.765], [0.971, 7.527, 17.883], [8.984, 2.691, 13.082], [8.583, 4.271, 18.19], [4.118, 0.871, 13.86], [4.982, 1.677, 9.588], [0.367, 2.39, 16.652], [5.905, 5.502, 15.744], [6.912, 4.542, 10.637]]}, "structure_after_r2SCAN": {"cell_angstrom": [10.5, 10.5, 29.0], "elements": "Si Si O O O O Si Si O Si Si Si O O Si O O O O O Si Si Si O Si Si O O Si Si O Si O O O O O Si Si O O O O O O O O O O O Si O Si O O O Si O O O Si O O O O O O O O Si Si O O O O O Hf Hf Hf O O O Hf O O O O O Hf O Hf O Hf O O O O Hf O O Hf O Hf Hf Hf O O Hf Hf O Hf O O O O O Hf O O O O O Hf Hf Hf O Hf O Hf O O O O O O Hf O O O O O Hf O Hf O O O Nb O O Mg O Mg Mg Nb Nb O Nb O O O O O O O Mg", "tags": "1110111010001000001010101001111100010000111001100100101001011110011001011121111112121222212121211222122211121122221211122121211222111122222211211111111111111111111111", "positions_angstrom": [[5.24, 0.063, 9.628], [9.568, 1.293, 9.249], [1.95, 5.98, 9.953], [2.651, 1.291, 7.328], [3.029, 5.351, 15.408], [0.216, 6.133, 12.075], [2.493, 4.629, 14.025], [8.625, 1.405, 6.218], [8.118, 9.01, 16.126], [2.862, 2.906, 7.258], [1.826, 6.92, 8.611], [10.411, 3.842, 6.168], [2.489, 5.42, 12.604], [6.499, 3.457, 7.491], [7.624, 4.631, 7.536], [4.256, 3.054, 6.337], [7.015, 5.874, 6.712], [8.949, 10.359, 5.796], [10.017, 10.259, 9.597], [7.37, 8.236, 5.67], [1.32, 2.409, 10.633], [3.783, 0.12, 7.365], [4.128, 2.936, 9.932], [3.461, 9.398, 6.334], [7.927, 10.127, 14.961], [7.291, 8.768, 8.876], [8.755, 1.414, 7.861], [9.614, 7.666, 10.262], [6.924, 2.27, 15.928], [8.307, 1.57, 11.993], [0.514, 2.098, 9.26], [1.444, 5.364, 11.353], [2.096, 7.242, 5.465], [6.136, 8.044, 7.986], [7.091, 1.838, 5.732], [3.902, 3.796, 13.845], [9.135, 4.276, 7.081], [0.604, 6.722, 5.952], [6.324, 7.329, 6.522], [3.176, 3.6, 8.717], [8.813, 6.47, 16.83], [5.892, 2.733, 14.759], [8.687, 1.994, 10.458], [7.843, 4.937, 9.099], [9.776, 2.42, 5.586], [7.132, 7.963, 10.279], [1.386, 8.381, 9.234], [1.421, 3.504, 6.751], [3.222, 7.095, 7.788], [8.018, 5.801, 11.711], [3.409, 7.758, 6.31], [8.639, 8.682, 7.917], [8.29, 7.297, 11.135], [4.869, 7.239, 5.801], [0.856, 1.256, 11.672], [10.0, 7.893, 5.687], [8.78, 8.806, 6.268], [2.923, 2.284, 10.823], [7.026, 10.352, 9.124], [5.127, 9.973, 11.065], [3.01, 0.871, 14.844], [1.391, 0.944, 14.283], [0.9, 3.876, 11.123], [5.224, 0.85, 7.141], [3.758, 9.966, 8.826], [6.763, 1.76, 12.321], [5.05, 3.824, 10.928], [0.204, 5.249, 5.332], [0.657, 6.54, 7.569], [0.168, 8.884, 10.145], [5.748, 2.313, 6.619], [0.65, 9.138, 11.744], [8.573, 7.939, 12.654], [6.214, 2.373, 19.782], [8.014, 2.396, 23.385], [9.494, 0.083, 14.647], [10.276, 4.323, 19.167], [5.276, 3.978, 19.253], [2.48, 9.277, 17.486], [0.966, 9.411, 19.692], [6.314, 9.424, 19.798], [2.764, 5.901, 23.379], [10.531, 7.596, 19.384], [10.456, 2.399, 23.328], [6.279, 3.282, 17.078], [8.016, 5.895, 23.38], [2.758, 9.4, 23.383], [10.41, 7.652, 21.371], [9.161, 7.648, 22.958], [8.713, 0.565, 18.547], [6.574, 9.396, 21.858], [8.433, 2.844, 15.628], [9.162, 0.645, 22.96], [1.315, 5.918, 19.666], [7.687, 4.143, 21.568], [2.499, 0.672, 18.276], [9.0, 8.417, 18.481], [3.908, 0.647, 22.958], [5.16, 0.646, 21.373], [7.689, 0.644, 21.572], [10.401, 2.317, 14.965], [5.161, 7.645, 21.371], [3.908, 7.649, 22.955], [3.91, 4.148, 22.96], [10.614, 0.61, 18.745], [5.516, 0.426, 17.798], [8.859, 0.005, 12.04], [1.325, 5.901, 21.852], [7.214, 9.84, 17.983], [3.918, 4.325, 17.481], [6.574, 5.895, 21.857], [7.688, 7.647, 21.57], [5.16, 4.146, 21.375], [10.412, 0.647, 21.372], [3.725, 9.26, 19.235], [10.457, 5.9, 23.325], [5.011, 7.684, 19.207], [8.798, 5.097, 14.452], [3.068, 10.011, 15.749], [2.438, 7.651, 21.564], [2.439, 0.65, 21.567], [0.8, 2.452, 19.499], [6.573, 2.393, 21.858], [9.892, 8.159, 16.448], [1.322, 9.401, 21.853], [1.293, 4.442, 17.688], [4.5, 0.696, 19.387], [10.452, 9.401, 23.328], [1.325, 2.399, 21.855], [2.763, 2.4, 23.384], [6.39, 7.884, 17.848], [6.346, 5.801, 19.612], [9.296, 6.015, 19.646], [0.502, 9.762, 17.12], [5.199, 9.396, 23.326], [9.161, 4.144, 22.956], [5.205, 2.396, 23.332], [5.207, 5.9, 23.331], [8.01, 9.396, 23.391], [2.439, 4.149, 21.568], [3.692, 2.627, 19.276], [2.319, 2.616, 17.682], [10.411, 4.145, 21.37], [7.975, 4.82, 16.264], [1.128, 3.806, 14.37], [6.91, 9.736, 13.874], [3.224, 2.178, 15.895], [0.06, 0.062, 12.807], [3.815, 5.849, 19.444], [3.624, 7.445, 17.485], [5.562, 10.399, 12.799], [7.22, 0.702, 16.035], [5.04, 2.617, 12.793], [7.826, 6.748, 18.627], [2.611, 5.908, 18.031], [9.463, 6.448, 13.384], [10.399, 7.496, 14.638], [4.714, 4.149, 15.653], [1.131, 7.361, 17.57], [9.402, 2.144, 13.112], [8.81, 4.059, 17.943], [4.069, 0.935, 13.636], [5.079, 1.702, 9.502], [0.487, 1.95, 16.878], [6.027, 5.403, 15.652], [6.885, 4.57, 10.619]]}, "run_times": ["melt and quench of 2 cells with the learned potential PET-MAD, 64 runs (166 atoms): 3,460 to 5,289 s each on 4 vCPUs (AMD EPYC).", "r²SCAN relaxation, 128 runs (166 atoms): 103 to 1,461 s each on 16 vCPUs (AMD EPYC, Intel Xeon).", "HSE06 single point, 4 runs (166 atoms): 423 to 511 s each on 16 vCPUs (AMD EPYC)."]}